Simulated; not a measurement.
{"formula": "SnS", "space_group": "Pnma", "property": "point defect", "of": {"defect": "Mg on Sn's site"}, "method": {"name": "HSE06 supercell at one k-point, with the atoms held where r²SCAN+rVV10 left them after a search in PBEsol, and corrected for its size", "program": "VASP 6.6.1, with our DFT code for the band gap and the permittivities, and pydefect 0.10.1 for the correction", "known_error": "This sort of defect wasn't checked systematically, but donors' levels deeper than 0.1 eV were 0.3 eV from measured ones on average, and anion vacancies' 0.5 eV."}, "notes": ["Charges from +2 to −2 were calculated, in a supercell of 48 atoms whose images lie 9.7 Å apart. There, at one mean-value k-point, away from Γ, VASP relaxed 16 defect structures with PBEsol, and then, with r²SCAN+rVV10, the best at each charge that the defect held. A relaxation stops, often at its first step in the second functional, once it is predicted to gain under 4 meV more in the first or 8 meV in the second, and that gain is counted. One that runs out of steps may have up to 50 meV left. The size correction (after Kumagai and Oba) uses a static permittivity of 23 to 33 by axis.", "An electron that might trap itself beside it wasn't sought. Places off the site weren't searched at a charge of 0, and so small an ion may lie lower at one. Only the nearest neighbours are listed, so longer bonds may be left out."], "caution": "The crystal's structure or ground state is in some doubt; see the notes after the results.", "structure": {"cell": {"a": 11.176, "b": 3.956, "c": 4.444}, "sites": [["Sn", "4c", 0.1186, 0.25, 0.1289], ["S", "4c", 0.3501, 0.25, 0.0154]], "relaxed_in": "r²SCAN+rVV10", "starting_structure": "a measured one from the Crystallography Open Database"}, "values": {"host_band_gap_eV": 1.18, "stable_charges": [0], "transition_levels": []}, "ground_state": {"method": "r²SCAN+rVV10", "program": "our DFT code", "energy_above_hull_meV_per_atom": 0, "magnetic_order": "none"}, "notes_on_the_results": {"notes": ["VASP then ran HSE06 on three of the defect's structures and on the perfect cell, with the atoms held. Those are the states that were stable in r²SCAN or might become so, and the hybrid hasn't tested any other charge. The valence-band top is the perfect cell's highest level, moved by r²SCAN's step from its k-point to the true top, and the gap of 1.2 eV is HSE06's by our DFT code. These values leave out spin–orbit coupling, which narrows the ground state's gap by 0.02 eV.", "The defect is neutral at every Fermi level, with no level found in the gap. No positive state was found to be stable in the gap. No negative state was found to be stable in the gap (though the crossing (0/−1) lies only 0.22 eV inside the conduction band).", "Counting from the valence-band top, the study from r²SCAN+rVV10's energies, in the same gap, has no level in the gap.", "At a charge of 0, it has 3 S at 2.45 Å, where Sn had 3 S at 2.64 Å, and lies 0.4 Å off the site.", "The remaining notes are on the crystal's structure and ground state.", "At its size, the gap in r²SCAN+rVV10 is typically 20 to 40% too narrow, by our tests, and can be under half the real one."]}, "run_times": {"this_property": ["Our DFT code, r²SCAN single point, 2 runs (8 atoms): 4 s (50 k-points) and 9 s (210 k-points) on 4 vCPUs (Intel Xeon 6975P-C).", "Our DFT code, r²SCAN single point with band energies, 5 runs (8 atoms): from 5 s (50 k-points, bands at 6 k-points) to 11 s (50 k-points, bands at 35 k-points) on 4 vCPUs, summing to 38 s.", "Our DFT code, HSE06 single point with band energies (8 atoms, 72 k-points, bands at 8 k-points): 2.0 min on 16 vCPUs (AMD EPYC).", "Our DFT code, r²SCAN DFPT Γ-point phonons, permittivity and Born charges with their ground state (8 atoms, 120 k-points, 360-point k-mesh for the density and further k-points of its own for the field's response): 6.5 min on 4 vCPUs (Intel Xeon Platinum 8488C).", "pydefect, finite-size charge corrections, 19 runs: 2 to 3 s each on 4 vCPUs (AMD EPYC), summing to 44 s.", "Its runs, timed or not, include those on the perfect crystal, and the semilocal search for the defect's structures."]}}